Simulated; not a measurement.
{"material": "amorphous SiO₂/largely crystalline HfO₂ with an oxide layer of 75% P and 25% Ba", "family": "dipole layers between amorphous silica and largely crystalline hafnia", "design": {"dopant": "P", "codopant": "Ba", "share": 25}, "added_cations_1e14_per_cm2": {"Ba": 1.81, "P": 5.44}, "method": "Learned potentials made this structure. NEP89 quenched the two films, and PET-MAD relaxed them, and then, with every mass set to 25 u, melted the middle of the stack at 5000 K, held it at 3200 K for 4.5 ps, cooled it to 1400 K in 9 ps and then to 100 K, and relaxed it. r²SCAN at 500 eV (PAW, Γ point, dipole correction) then relaxed it for up to 12 steps, towards 0.12 eV/Å. Atoms tagged 0 stayed where the potentials put them, and those tagged 2 moved as one body. The undoped stacks' and crystalline oxides' values were calculated beforehand in the DFT code, with the same PAW files. A threshold shift is the vacuum step of a blank, which is the same stack with a layer of HfO₂, less this stack's. In trials with P alone, no chain of bonds joined the silica to the hafnia in 3 of 16 cells. The shift of such a cell is that of two separate faces with the oxide between them, and not of a bonded gate stack.", "check_against_measurements": "This method missed its check: for six elements, differences between mean shifts were 0.32 V off, where 0.25 was allowed and predicting no change gives 0.44. That supports a large change's direction, and not its size. The other quantities are unchecked. No measured shift was compared for Ba. No measured shift was compared for P.", "limits": "There is no silicon channel, gate metal or fixed charge, and the layer was put at the interface by hand. The potentials have no explicit long-range electrostatics. PET-MAD's energies favour large dipoles more than r²SCAN's do, so it probably exaggerates differences between layers. The slab's free faces can set its gap. The melt's height is fixed by an assumed volume for each oxide, which the added thickness mostly repeats.", "note": "This is one small glass. Its step scatters from glass to glass by 0.6 to 1.2 V, depending on the layer, so only the mean of many is a prediction. A state's shares are as the DFT code divides it among the atoms, and another division would give other shares.", "zero_of_the_shifts": "The blank only adds HfO₂ to HfO₂, which should shift nothing, yet its vacuum step lies 0.26 ± 0.05 V from that of the stack with no layer, for an unknown cause. So the zero of these shifts is unsure by about that much, and those from the blank were mostly more negative than the measured ones.", "threshold_shift_of_all_cells_V": {"mean": -0.817, "standard_error": 0.097, "cells": 127, "mean_from_the_stack_with_no_layer": -0.553}, "r2SCAN": {"vacuum_step_hafnia_less_silica_eV": -1.055, "slab_gap_eV": 4.058, "highest_filled_state_shares": {"O": 0.95, "Si": 0.0, "Hf": 0.04, "P": 0.01, "Ba": 0.0}, "lowest_empty_state_shares": {"O": 0.41, "Si": 0.0, "Hf": 0.59, "P": 0.0, "Ba": 0.0}, "threshold_shift_V": 0.321, "largest_force_left_eV_per_angstrom": 0.63, "dopants": {"Ba": {"effective_coordination_number": 4.82, "oxygen_bond_angstrom": 2.644, "share_of_its_oxygens_on_Si": 0.14, "share_of_its_oxygens_on_Hf": 0.29}, "P": {"effective_coordination_number": 3.91, "oxygen_bond_angstrom": 1.539, "share_of_its_oxygens_on_Si": 0.09, "share_of_its_oxygens_on_Hf": 0.65}}, "Si_O_Si_bridges": 46, "oxygens_on_one_Si": 4, "O_O_bonds": 0}, "structure_from_the_learned_potentials": {"cell_angstrom": [10.5, 10.5, 30.0], "elements": "O O Si O O O O O O O Si O O O Si Si O O Si Si O O Si Si O O Si O Si Si O Si Si Si Si Si O Si Si O Si O Si O O O O O Si O O O O O O Si O O O O O O O Si O O Si O O O O O O Hf Hf Hf O O O Hf O O O O O Hf O O O Hf Hf Hf O O O Hf O O O O O Hf O O O O O O O Hf O O O O Hf O Hf O O Hf Hf O O O Hf O O O O O Hf O Hf Hf Hf Hf O Hf O O O Hf O Hf O O O O O O O O O O P O P O O Ba O O Ba P O P P P O", "tags": "1010001011010010111101101000001110001111111110101111000010000010000101112211222121112211111212222121121221212212111112122111222222211112111222211111111111111111111111111", "positions_angstrom": [[8.386, 8.712, 9.912], [10.096, 2.97, 5.995], [1.039, 9.721, 11.263], [10.276, 7.886, 8.118], [8.275, 9.634, 7.475], [0.673, 5.413, 7.237], [8.094, 4.543, 10.392], [6.567, 9.819, 5.33], [1.165, 6.253, 9.669], [0.795, 0.449, 12.304], [7.968, 6.648, 6.344], [5.571, 3.868, 10.708], [10.433, 0.871, 7.54], [6.603, 4.826, 8.336], [6.273, 7.354, 11.989], [10.237, 1.318, 5.985], [4.365, 8.663, 14.569], [9.044, 2.046, 12.692], [8.099, 1.382, 11.56], [2.233, 5.534, 10.665], [8.426, 7.992, 5.488], [3.848, 1.921, 10.971], [5.2, 2.593, 11.662], [3.906, 7.888, 7.894], [3.397, 6.625, 10.967], [9.047, 0.356, 5.361], [1.273, 0.52, 8.371], [5.052, 3.951, 6.515], [8.095, 9.594, 5.862], [8.754, 8.41, 8.427], [1.628, 5.216, 12.14], [3.741, 8.206, 10.884], [3.176, 2.626, 9.662], [2.573, 0.771, 5.831], [4.541, 2.48, 6.965], [5.128, 10.182, 5.995], [2.538, 9.117, 11.532], [10.468, 1.503, 13.325], [8.767, 8.846, 11.457], [7.798, 7.84, 12.245], [6.585, 4.907, 9.994], [5.158, 8.495, 11.625], [0.452, 4.176, 12.521], [2.79, 4.177, 9.964], [0.962, 2.813, 13.212], [2.347, 10.496, 7.266], [6.512, 1.614, 11.628], [4.578, 6.407, 7.745], [9.228, 3.486, 9.958], [10.388, 3.812, 11.034], [6.262, 6.318, 10.746], [8.672, 1.962, 10.147], [7.896, 7.128, 7.913], [5.435, 1.147, 6.677], [3.135, 2.264, 6.169], [9.962, 4.317, 6.957], [8.346, 10.328, 11.844], [4.354, 2.448, 8.572], [2.32, 7.533, 7.655], [6.473, 6.124, 5.987], [8.878, 5.3, 6.234], [1.109, 0.936, 5.15], [3.987, 8.593, 9.338], [0.96, 6.769, 8.131], [9.624, 3.639, 8.404], [4.681, 8.892, 6.881], [5.628, 5.337, 7.138], [1.859, 1.865, 9.104], [3.78, 10.468, 5.071], [10.368, 8.63, 11.612], [6.268, 10.493, 17.607], [0.946, 10.065, 9.661], [5.785, 5.61, 22.918], [7.04, 2.108, 24.499], [9.364, 1.756, 16.584], [9.258, 2.341, 20.467], [8.508, 5.612, 23.105], [5.786, 2.108, 22.917], [5.748, 0.359, 24.874], [3.585, 3.667, 19.13], [5.746, 7.365, 24.874], [2.001, 6.943, 21.426], [0.296, 9.753, 19.776], [2.502, 1.981, 15.851], [0.493, 3.86, 24.866], [9.625, 7.36, 23.392], [9.624, 5.331, 16.153], [2.061, 4.704, 19.744], [4.512, 3.412, 20.952], [7.419, 8.932, 17.205], [0.064, 9.372, 17.817], [7.042, 9.107, 24.499], [4.528, 0.261, 21.268], [3.261, 2.111, 23.114], [5.789, 9.105, 22.916], [9.623, 3.86, 23.391], [0.494, 0.36, 24.867], [9.962, 7.598, 21.241], [8.51, 9.109, 23.106], [9.342, 1.915, 18.641], [10.265, 0.965, 14.785], [4.372, 7.363, 23.404], [3.547, 6.956, 18.17], [8.19, 7.358, 24.922], [2.935, 3.86, 24.926], [5.894, 8.207, 18.615], [5.747, 3.862, 24.875], [9.426, 0.527, 21.367], [8.188, 3.86, 24.918], [1.785, 9.109, 24.499], [5.354, 2.01, 18.703], [0.493, 7.36, 24.867], [7.276, 2.222, 17.001], [9.734, 5.773, 18.66], [6.523, 6.115, 21.091], [6.965, 10.44, 20.454], [1.478, 8.696, 21.063], [0.536, 5.604, 22.91], [6.218, 5.358, 19.397], [1.786, 5.608, 24.498], [7.042, 5.61, 24.499], [4.857, 7.223, 21.264], [8.925, 10.211, 16.748], [9.967, 4.1, 21.168], [9.624, 0.361, 23.393], [3.258, 9.113, 23.114], [2.934, 0.361, 24.929], [3.259, 5.612, 23.112], [0.533, 2.108, 22.912], [8.19, 0.359, 24.921], [4.374, 0.361, 23.405], [8.718, 8.757, 18.75], [5.448, 6.326, 17.849], [8.768, 9.261, 20.619], [5.455, 9.057, 20.516], [4.375, 3.862, 23.402], [2.419, 2.23, 18.369], [5.826, 1.836, 20.743], [7.432, 2.934, 20.7], [0.535, 9.105, 22.912], [8.506, 2.109, 23.105], [1.787, 2.11, 24.498], [2.933, 7.36, 24.927], [0.615, 5.735, 20.525], [7.289, 7.874, 20.969], [4.795, 2.815, 13.167], [3.207, 8.927, 19.724], [5.778, 6.864, 13.477], [6.762, 8.445, 15.308], [1.261, 7.513, 19.119], [0.492, 3.048, 16.885], [2.132, 8.945, 17.389], [4.46, 4.564, 17.628], [9.966, 7.614, 16.858], [5.98, 1.475, 17.338], [7.718, 6.628, 17.294], [9.26, 6.335, 17.335], [8.847, 3.225, 15.159], [5.199, 6.593, 15.819], [3.524, 0.58, 14.131], [7.695, 5.353, 14.511], [10.004, 4.93, 13.651], [5.595, 3.963, 15.157], [8.979, 4.694, 14.829], [0.785, 0.699, 17.228], [2.608, 8.067, 18.533], [5.494, 7.719, 14.796], [1.624, 2.029, 17.051], [5.026, 1.607, 16.188]]}, "structure_after_r2SCAN": {"cell_angstrom": [10.5, 10.5, 30.0], "elements": "O O Si O O O O O O O Si O O O Si Si O O Si Si O O Si Si O O Si O Si Si O Si Si Si Si Si O Si Si O Si O Si O O O O O Si O O O O O O Si O O O O O O O Si O O Si O O O O O O Hf Hf Hf O O O Hf O O O O O Hf O O O Hf Hf Hf O O O Hf O O O O O Hf O O O O O O O Hf O O O O Hf O Hf O O Hf Hf O O O Hf O O O O O Hf O Hf Hf Hf Hf O Hf O O O Hf O Hf O O O O O O O O O O P O P O O Ba O O Ba P O P P P O", "tags": "1010001011010010111101101000001110001111111110101111000010000010000101112211222121112211111212222121121221212212111112122111222222211112111222211111111111111111111111111", "positions_angstrom": [[8.451, 8.781, 9.908], [10.096, 2.97, 5.995], [1.156, 9.688, 11.195], [10.276, 7.886, 8.118], [8.275, 9.634, 7.475], [0.673, 5.413, 7.237], [8.036, 4.273, 10.402], [6.567, 9.819, 5.33], [1.197, 6.253, 9.66], [0.926, 0.509, 12.088], [7.968, 6.648, 6.344], [5.529, 3.805, 10.754], [10.433, 0.871, 7.54], [6.603, 4.826, 8.336], [6.412, 7.238, 11.948], [10.237, 1.318, 5.985], [4.913, 8.56, 14.64], [9.171, 1.97, 12.7], [8.244, 1.293, 11.546], [2.251, 5.523, 10.657], [8.426, 7.992, 5.488], [3.899, 1.815, 10.921], [5.286, 2.418, 11.606], [3.906, 7.888, 7.894], [3.468, 6.564, 10.926], [9.047, 0.356, 5.361], [1.273, 0.52, 8.371], [5.052, 3.951, 6.515], [8.095, 9.594, 5.862], [8.754, 8.41, 8.427], [1.612, 5.298, 12.138], [3.834, 8.139, 10.879], [3.186, 2.587, 9.68], [2.573, 0.771, 5.831], [4.541, 2.48, 6.965], [5.128, 10.182, 5.995], [2.638, 9.06, 11.523], [10.682, 1.504, 13.192], [8.876, 8.81, 11.451], [7.94, 7.726, 12.161], [6.577, 4.779, 9.993], [5.255, 8.36, 11.644], [0.449, 4.219, 12.458], [2.783, 4.128, 10.022], [1.075, 2.879, 13.098], [2.347, 10.496, 7.266], [6.67, 1.569, 11.424], [4.578, 6.407, 7.745], [9.285, 3.378, 9.945], [10.432, 3.863, 10.962], [6.356, 6.22, 10.703], [8.937, 1.8, 10.152], [7.896, 7.128, 7.913], [5.435, 1.147, 6.677], [3.135, 2.264, 6.169], [9.962, 4.317, 6.957], [8.415, 10.249, 11.939], [4.354, 2.448, 8.572], [2.32, 7.533, 7.655], [6.473, 6.124, 5.987], [8.878, 5.3, 6.234], [1.109, 0.936, 5.15], [4.06, 8.57, 9.343], [0.96, 6.769, 8.131], [9.624, 3.639, 8.404], [4.681, 8.892, 6.881], [5.628, 5.337, 7.138], [1.852, 1.856, 9.115], [3.78, 10.468, 5.071], [10.48, 8.618, 11.587], [6.794, 10.252, 17.351], [1.036, 9.975, 9.591], [6.548, 5.111, 22.836], [7.803, 1.609, 24.417], [9.981, 1.482, 16.455], [10.159, 1.764, 20.286], [9.271, 5.113, 23.022], [6.549, 1.61, 22.835], [6.511, -0.14, 24.792], [4.398, 3.274, 19.134], [6.509, 6.866, 24.791], [2.764, 6.494, 21.513], [1.058, 9.21, 19.729], [3.095, 2.293, 15.794], [1.256, 3.362, 24.783], [10.387, 6.862, 23.31], [10.094, 5.278, 15.973], [2.874, 4.256, 19.817], [5.383, 3.035, 20.947], [8.049, 8.747, 17.048], [0.684, 9.357, 17.771], [7.805, 8.608, 24.417], [5.266, -0.179, 21.194], [4.023, 1.612, 23.031], [6.551, 8.606, 22.834], [10.386, 3.361, 23.309], [1.257, -0.139, 24.784], [10.702, 7.095, 21.168], [9.273, 8.61, 23.023], [10.331, 0.909, 18.53], [10.749, 0.843, 14.618], [5.135, 6.864, 23.321], [4.289, 6.678, 18.005], [8.952, 6.86, 24.84], [3.698, 3.362, 24.843], [6.57, 7.947, 18.531], [6.51, 3.364, 24.792], [10.195, 0.037, 21.291], [8.95, 3.362, 24.836], [2.548, 8.61, 24.417], [6.032, 1.685, 18.678], [1.256, 6.861, 24.784], [8.05, 1.897, 17.153], [10.332, 5.468, 18.54], [7.28, 5.651, 21.006], [7.687, 9.983, 20.436], [2.272, 8.221, 21.028], [1.299, 5.106, 22.827], [7.078, 5.003, 19.262], [2.549, 5.109, 24.416], [7.804, 5.112, 24.417], [5.609, 6.736, 21.168], [9.546, 9.95, 16.473], [10.757, 3.56, 21.048], [10.386, -0.138, 23.311], [4.021, 8.614, 23.031], [3.697, -0.138, 24.846], [4.021, 5.113, 23.03], [1.296, 1.609, 22.829], [8.952, -0.14, 24.838], [5.137, -0.138, 23.322], [9.33, 8.69, 18.618], [6.23, 6.042, 17.79], [9.515, 8.778, 20.53], [6.174, 8.605, 20.445], [5.137, 3.364, 23.32], [3.114, 1.934, 18.293], [6.627, 1.354, 20.693], [8.326, 2.285, 20.428], [1.298, 8.607, 22.829], [9.269, 1.611, 23.023], [2.55, 1.611, 24.415], [3.695, 6.862, 24.844], [1.409, 5.285, 20.546], [8.04, 7.401, 20.843], [4.956, 2.443, 13.14], [3.931, 8.501, 19.698], [6.065, 6.671, 13.447], [7.35, 8.203, 15.149], [2.098, 6.926, 19.19], [1.008, 2.791, 17.08], [2.687, 8.614, 17.478], [5.149, 4.3, 17.668], [10.719, 7.444, 16.922], [6.656, 1.282, 17.261], [8.381, 6.554, 17.238], [9.917, 6.186, 17.285], [9.508, 3.026, 15.189], [5.738, 6.47, 15.834], [3.809, 0.332, 14.334], [7.755, 4.834, 14.944], [9.868, 4.866, 13.515], [5.049, 3.997, 15.026], [9.197, 4.478, 14.912], [1.702, 0.459, 16.786], [3.277, 7.66, 18.505], [6.004, 7.557, 14.786], [2.273, 1.922, 16.996], [5.745, 1.658, 16.134]]}, "run_times": ["melt and quench of 2 cells with the learned potential PET-MAD, 64 runs (169 atoms): 2,009 to 7,471 s each on 4 vCPUs (AMD EPYC, Intel Xeon).", "r²SCAN relaxation, 128 runs (169 atoms): 152 to 1,384 s each on 16 vCPUs (AMD EPYC, Intel Xeon).", "HSE06 single point, 4 runs (169 atoms): 619 to 763 s each on 16 vCPUs (AMD EPYC)."]}